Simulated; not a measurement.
{"material": "amorphous Mg₀.₉Hf₀.₁O₁.₁ on Ge", "family": "amorphous insulators on silicon, germanium and other cubic channels", "design": {"channel": "Ge", "host": "Mg", "guest": "Hf", "share": 0.1, "nitrogen": 0}, "what": "band alignment of amorphous Mg₀.₉Hf₀.₁O₁.₁ and Ge(001), as the mean of 10 stacks", "method": "A stack is periodic, with two abrupt interfaces on Ge(001), and has no native oxide, interlayer, hydrogen or fixed charge. The insulator has just enough extra anions to take the electrons of the faces' cut bonds. The insulator was melted and quenched between the faces by the learned potential PET-MAD, with every mass set to 25 u, under restraints that keep the channel whole, its back bonds free of anions, the anions apart and the film unpolarised. Then r²SCAN relaxed it for up to about eight steps at one k-point, with the channel's inner planes held, and lined up the two sides by the potentials at their atoms. The insulator's edges are medians over 6 cells of the glass alone, which PET-MAD quenched and r²SCAN relaxed. They are from PBE0 with 1/ε∞ of exact exchange, in one snapshot of PET-MAD's zero-point and 300 K vibrations. The channel's edges are HSE06's at r²SCAN's lattice, with the valence edge raised as spin–orbit coupling raises r²SCAN's. The code is our DFT code, but for the channel's lattice and spin–orbit shift and the glass's ε∞, which are VASP's. The optical permittivity is from r²SCAN in VASP.", "check_against_measurements": {"summary": "This method failed its check, against internal photoemission from one group on 12 channels and photoemission from seven groups on silicon. Between channels, a change in the insulator's conduction edge over the channel's valence edge was 0.68 eV off (root mean square), where 0.5 was allowed and predicting no change gives 0.70. A change of insulator was 0.69 eV off for electrons, against 0.64, and 0.87 for holes, against 0.92. Without silica, both were about twice as far off as predicting no change. Against internal photoemission, the conduction edges of insulators other than silica lay 0.5 eV too low on silicon, on average, and 0.5 eV too high on germanium. Barriers for holes were 0.7 eV too high on average, and Al₂O₃'s and HfO₂'s on silicon 0.9 to 2.3 eV too high. Nine of the alloy channels weren't compared, SiGe among them. The channel's gap, which the barrier for electrons subtracts, is unchecked, as are the density, the permittivity and the bonds.", "properties": {}}, "caveats": ["The potential feels no long-range field, and it sets where the ions near the interface end up, and so the interface's dipole. Melting eight pairs again in r²SCAN moved their mean barriers by up to 0.7 eV, and the standard errors leave that out.", "A stack has a gap if r²SCAN gives it over 0.3 eV at its one k-point. The others are averaged in, and the mean is unsound if they are the majority.", "By our own rule, a cell is partly crystallised if its cations' strongest Bragg peak is over half a perfect crystal's. Glassy ones have 0.15 to 0.4 of it, and some lie between.", "The hybrid's gaps of these glasses can miss those of real films by about 2 eV either way. Silica's is 9.9 eV against a measured 8.9 (Afanas'ev and Stesmans, 2000)."], "percent_of_stacks_with_a_gap": 90.0, "channel_gap_ev": 0.618, "values": {"electron_barrier_ev": 2.441, "hole_barrier_ev": 2.795, "insulator_gap_ev": 5.854, "density_g_cm3": 3.921, "optical_permittivity": 3.063}, "standard_errors_of_sampling": {"electron_barrier_ev": 0.111, "hole_barrier_ev": 0.11, "insulator_gap_ev": 0.054, "density_g_cm3": 0.044, "optical_permittivity": 0.018}, "standard_deviation_between_stacks_ev": 0.306, "with_the_glass_edges_from": {"r2scan": {"electron_barrier_ev": 1.868, "hole_barrier_ev": 1.17}, "hse06": {"electron_barrier_ev": 2.013, "hole_barrier_ev": 1.962}, "dielectric_dependent_pbe0_at_rest": {"electron_barrier_ev": 2.561, "hole_barrier_ev": 2.893}}, "partly_crystallised_but_counted_with_the_rest": {"stacks": "0 of 10", "cells_of_the_glass": "0 of 6"}, "definitions": "The barrier for holes is the channel's valence edge less the insulator's, and that for electrons is the insulator's conduction edge less the channel's. By our own rule, the glass's valence edge passes over one filled level for every 20 anions, which in oxides usually puts it 0.2 to 0.7 eV under the highest, and with nitrogen can put it further. Its conduction edge passes over up to as many empty levels that are spread over fewer than ten atoms.", "run_times": ["r²SCAN and HSE06 on the channel's crystal in our DFT code (8 atoms): 44 s on 16 vCPUs (Intel Xeon).", "melt, quench and vibrations of the glass with PET-MAD, 6 runs (126 atoms): 3,063 to 3,180 s each on 4 vCPUs (AMD EPYC).", "r²SCAN relaxation of the glass in our DFT code, 6 runs (126 atoms): 109 to 370 s each on 16 vCPUs (AMD EPYC, Intel Xeon).", "levels of the glass in our DFT code, once with HSE06 and twice with dielectric-dependent PBE0, 6 runs (126 atoms): 371 to 721 s each on 16 vCPUs (AMD EPYC).", "melt and quench of the insulator on the channel with PET-MAD, 10 runs (257 atoms): 1,273 to 5,210 s each on 16 vCPUs (AMD EPYC).", "r²SCAN relaxation of the stack in our DFT code, 10 runs (257 atoms): 260 to 1,007 s each on 16 vCPUs (AMD EPYC, Intel Xeon)."]}